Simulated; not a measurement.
{"series": "Core levels after adsorption of GeCl4 on hydroxylated amorphous oxides", "what_changes": "the oxide", "about": "These values are gathered from the members' own records, and the series may have further members that aren't given here. A pair of members is compared in the methods that have both. The methods disagree on it if two put it in opposite orders, each by more than any stated margin, and it's otherwise too close to tell if one is within that margin. Signs are counted likewise. A percentage is null where the mean size is within the margin. Agreement between methods doesn't show that they're right.", "quantities": [{"quantity": "Ge 3d5/2 binding energy from the clean face's vacuum level, in eV", "methods_and_checks": ["Plane-wave PAW DFT in VASP 6.6.1, as the difference of total energies with and without a core hole, corrected on a surface for the hole's periodic images. Each functional takes the same structure, which r²SCAN+rVV10 in our DFT code relaxed, mostly from a learned potential's proposal. Each element's binding energies are tied to one measured line, so the functionals' agreement on their size shows little, and it's their changes between members that test them. The runs have a frozen core, and on our test molecules r²SCAN's 2p shifts of Al, Si, P and S were on average 6 to 7% larger than all-electron PySCF's, by up to 0.6 eV, and some metals' were off by as large a share or more. A small shift whose initial- and final-state parts nearly cancel can be off by a larger one. A member with unlike atoms of an element gives the sort that its note names. Unless the quantity names an element, that atom can be of another element from one member to the next, as the one that binds comes first. Outside metals each face has its own zero, its vacuum level, so a change of binding energy between faces includes that of their potentials, and spectra wouldn't show it as it stands. Members can differ in their site and coverage, and their own records have the known errors."], "members": [{"member": "amorphous Al₂O₃ with 7.2 OH per nm²", "note": "3d5/2 of Ge in GeCl4, bonded to 4 Cl, and to O of the surface; its sort is unchecked against measurements", "r²SCAN": 37.52, "HSE06": 37.68, "PBEsol": 37.27}, {"member": "amorphous HfO₂ with 6.7 OH per nm²", "note": "3d5/2 of Ge in GeCl4, bonded to 4 Cl, and to 2 O of the surface; its sort is unchecked against measurements", "r²SCAN": 36.5, "HSE06": 36.68, "PBEsol": 36.29}], "agreement": {"margin": 0.1, "all methods": {"on_each_member's_sign": {"agree": 2, "disagree": 0}, "on_each_pair's_order": {"agree": 1, "disagree": 0}}, "HSE06 against r²SCAN": {"on_each_member's_sign": {"agree": 2, "disagree": 0}, "on_each_pair's_order": {"agree": 1, "disagree": 0}, "mean_difference": 0.17, "mean_absolute_difference_as_percent_of_the_mean_size": 0.5, "mean_absolute_difference_in_changes_between_members_as_percent_of_their_mean_size": 2.0}, "PBEsol against r²SCAN": {"on_each_member's_sign": {"agree": 2, "disagree": 0}, "on_each_pair's_order": {"agree": 1, "disagree": 0}, "mean_difference": -0.23, "mean_absolute_difference_as_percent_of_the_mean_size": 0.6, "mean_absolute_difference_in_changes_between_members_as_percent_of_their_mean_size": 3.9}}}, {"quantity": "shift from free GeCl4's Ge bonded to 4 Cl, in eV", "methods_and_checks": ["Plane-wave PAW DFT in VASP 6.6.1, as the difference of total energies with and without a core hole, corrected on a surface for the hole's periodic images. Each functional takes the same structure, which r²SCAN+rVV10 in our DFT code relaxed, mostly from a learned potential's proposal. Each element's binding energies are tied to one measured line, so the functionals' agreement on their size shows little, and it's their changes between members that test them. The runs have a frozen core, and on our test molecules r²SCAN's 2p shifts of Al, Si, P and S were on average 6 to 7% larger than all-electron PySCF's, by up to 0.6 eV, and some metals' were off by as large a share or more. A small shift whose initial- and final-state parts nearly cancel can be off by a larger one. A member with unlike atoms of an element gives the sort that its note names. Unless the quantity names an element, that atom can be of another element from one member to the next, as the one that binds comes first. Outside metals each face has its own zero, its vacuum level, so a change of binding energy between faces includes that of their potentials, and spectra wouldn't show it as it stands. Members can differ in their site and coverage, and their own records have the known errors."], "members": [{"member": "amorphous Al₂O₃ with 7.2 OH per nm²", "note": "3d5/2 of Ge in GeCl4, bonded to 4 Cl, and to O of the surface; counted from free GeCl4's Ge bonded to 4 Cl; its sort is unchecked against measurements", "r²SCAN": -1.9, "HSE06": -1.85, "PBEsol": -1.99}, {"member": "amorphous HfO₂ with 6.7 OH per nm²", "note": "3d5/2 of Ge in GeCl4, bonded to 4 Cl, and to 2 O of the surface; counted from free GeCl4's Ge bonded to 4 Cl; its sort is unchecked against measurements", "r²SCAN": -2.92, "HSE06": -2.84, "PBEsol": -2.96}], "agreement": {"margin": 0.1, "all methods": {"on_each_member's_sign": {"agree": 2, "disagree": 0}, "on_each_pair's_order": {"agree": 1, "disagree": 0}}, "HSE06 against r²SCAN": {"on_each_member's_sign": {"agree": 2, "disagree": 0}, "on_each_pair's_order": {"agree": 1, "disagree": 0}, "mean_difference": 0.065, "mean_absolute_difference_as_percent_of_the_mean_size": 2.7, "mean_absolute_difference_in_changes_between_members_as_percent_of_their_mean_size": 2.9}, "PBEsol against r²SCAN": {"on_each_member's_sign": {"agree": 2, "disagree": 0}, "on_each_pair's_order": {"agree": 1, "disagree": 0}, "mean_difference": -0.065, "mean_absolute_difference_as_percent_of_the_mean_size": 2.7, "mean_absolute_difference_in_changes_between_members_as_percent_of_their_mean_size": 4.9}}}, {"quantity": "Cl 2p3/2 binding energy from the clean face's vacuum level, in eV", "methods_and_checks": ["Plane-wave PAW DFT in VASP 6.6.1, as the difference of total energies with and without a core hole, corrected on a surface for the hole's periodic images. Each functional takes the same structure, which r²SCAN+rVV10 in our DFT code relaxed, mostly from a learned potential's proposal. Each element's binding energies are tied to one measured line, so the functionals' agreement on their size shows little, and it's their changes between members that test them. The runs have a frozen core, and on our test molecules r²SCAN's 2p shifts of Al, Si, P and S were on average 6 to 7% larger than all-electron PySCF's, by up to 0.6 eV, and some metals' were off by as large a share or more. A small shift whose initial- and final-state parts nearly cancel can be off by a larger one. A member with unlike atoms of an element gives the sort that its note names. Unless the quantity names an element, that atom can be of another element from one member to the next, as the one that binds comes first. Outside metals each face has its own zero, its vacuum level, so a change of binding energy between faces includes that of their potentials, and spectra wouldn't show it as it stands. Members can differ in their site and coverage, and their own records have the known errors."], "members": [{"member": "amorphous Al₂O₃ with 7.2 OH per nm²", "note": "2p3/2 of Cl in GeCl4, bonded to Ge; the mean of 1 at 203.78 and 3 at 204.54 in r²SCAN; its sort is unchecked against measurements", "r²SCAN": 204.35, "HSE06": 204.36, "PBEsol": 204.28}, {"member": "amorphous HfO₂ with 6.7 OH per nm²", "note": "2p3/2 of Cl in GeCl4, bonded to Ge, and to Hf of the surface; its sort is unchecked against measurements", "r²SCAN": 203.1, "HSE06": 203.12, "PBEsol": 203.09}], "agreement": {"margin": 0.1, "all methods": {"on_each_member's_sign": {"agree": 2, "disagree": 0}, "on_each_pair's_order": {"agree": 1, "disagree": 0}}, "HSE06 against r²SCAN": {"on_each_member's_sign": {"agree": 2, "disagree": 0}, "on_each_pair's_order": {"agree": 1, "disagree": 0}, "mean_difference": 0.015, "mean_absolute_difference_as_percent_of_the_mean_size": 0.0, "mean_absolute_difference_in_changes_between_members_as_percent_of_their_mean_size": 0.8}, "PBEsol against r²SCAN": {"on_each_member's_sign": {"agree": 2, "disagree": 0}, "on_each_pair's_order": {"agree": 1, "disagree": 0}, "mean_difference": -0.04, "mean_absolute_difference_as_percent_of_the_mean_size": 0.0, "mean_absolute_difference_in_changes_between_members_as_percent_of_their_mean_size": 4.8}}}, {"quantity": "shift from free GeCl4's Cl bonded to Ge, in eV", "methods_and_checks": ["Plane-wave PAW DFT in VASP 6.6.1, as the difference of total energies with and without a core hole, corrected on a surface for the hole's periodic images. Each functional takes the same structure, which r²SCAN+rVV10 in our DFT code relaxed, mostly from a learned potential's proposal. Each element's binding energies are tied to one measured line, so the functionals' agreement on their size shows little, and it's their changes between members that test them. The runs have a frozen core, and on our test molecules r²SCAN's 2p shifts of Al, Si, P and S were on average 6 to 7% larger than all-electron PySCF's, by up to 0.6 eV, and some metals' were off by as large a share or more. A small shift whose initial- and final-state parts nearly cancel can be off by a larger one. A member with unlike atoms of an element gives the sort that its note names. Unless the quantity names an element, that atom can be of another element from one member to the next, as the one that binds comes first. Outside metals each face has its own zero, its vacuum level, so a change of binding energy between faces includes that of their potentials, and spectra wouldn't show it as it stands. Members can differ in their site and coverage, and their own records have the known errors."], "members": [{"member": "amorphous Al₂O₃ with 7.2 OH per nm²", "note": "2p3/2 of Cl in GeCl4, bonded to Ge; the mean of 1 at -2.74 and 3 at -1.98 in r²SCAN; counted from free GeCl4's Cl bonded to Ge; its sort is unchecked against measurements", "r²SCAN": -2.17, "HSE06": -2.17, "PBEsol": -2.22}, {"member": "amorphous HfO₂ with 6.7 OH per nm²", "note": "2p3/2 of Cl in GeCl4, bonded to Ge, and to Hf of the surface; counted from free GeCl4's Cl bonded to Ge; its sort is unchecked against measurements", "r²SCAN": -3.43, "HSE06": -3.42, "PBEsol": -3.42}], "agreement": {"margin": 0.1, "all methods": {"on_each_member's_sign": {"agree": 2, "disagree": 0}, "on_each_pair's_order": {"agree": 1, "disagree": 0}}, "HSE06 against r²SCAN": {"on_each_member's_sign": {"agree": 2, "disagree": 0}, "on_each_pair's_order": {"agree": 1, "disagree": 0}, "mean_difference": 0.005, "mean_absolute_difference_as_percent_of_the_mean_size": 0.2, "mean_absolute_difference_in_changes_between_members_as_percent_of_their_mean_size": 0.8}, "PBEsol against r²SCAN": {"on_each_member's_sign": {"agree": 2, "disagree": 0}, "on_each_pair's_order": {"agree": 1, "disagree": 0}, "mean_difference": -0.02, "mean_absolute_difference_as_percent_of_the_mean_size": 1.1, "mean_absolute_difference_in_changes_between_members_as_percent_of_their_mean_size": 4.8}}}, {"quantity": "shift from the substrate's own line, of a surface atom that the species has changed, in eV", "methods_and_checks": ["Plane-wave PAW DFT in VASP 6.6.1, as the difference of total energies with and without a core hole, corrected on a surface for the hole's periodic images. Each functional takes the same structure, which r²SCAN+rVV10 in our DFT code relaxed, mostly from a learned potential's proposal. Each element's binding energies are tied to one measured line, so the functionals' agreement on their size shows little, and it's their changes between members that test them. The runs have a frozen core, and on our test molecules r²SCAN's 2p shifts of Al, Si, P and S were on average 6 to 7% larger than all-electron PySCF's, by up to 0.6 eV, and some metals' were off by as large a share or more. A small shift whose initial- and final-state parts nearly cancel can be off by a larger one. A member with unlike atoms of an element gives the sort that its note names. Unless the quantity names an element, that atom can be of another element from one member to the next, as the one that binds comes first. Outside metals each face has its own zero, its vacuum level, so a change of binding energy between faces includes that of their potentials, and spectra wouldn't show it as it stands. Members can differ in their site and coverage, and their own records have the known errors."], "members": [{"member": "amorphous Al₂O₃ with 7.2 OH per nm²", "note": "1s of surface O bonded to H and Al, and to Ge of the species; its sort is unchecked against measurements", "r²SCAN": 1.64, "HSE06": 1.66, "PBEsol": 1.55}, {"member": "amorphous HfO₂ with 6.7 OH per nm²", "note": "4f7/2 of surface Hf bonded to 6 O, and to Cl of the species; its sort is unchecked against measurements", "r²SCAN": 0.56, "HSE06": 0.59, "PBEsol": 0.5}], "agreement": {"margin": 0.1, "all methods": {"on_each_member's_sign": {"agree": 2, "disagree": 0}, "on_each_pair's_order": {"agree": 1, "disagree": 0}}, "HSE06 against r²SCAN": {"on_each_member's_sign": {"agree": 2, "disagree": 0}, "on_each_pair's_order": {"agree": 1, "disagree": 0}, "mean_difference": 0.025, "mean_absolute_difference_as_percent_of_the_mean_size": 2.3, "mean_absolute_difference_in_changes_between_members_as_percent_of_their_mean_size": 0.9}, "PBEsol against r²SCAN": {"on_each_member's_sign": {"agree": 2, "disagree": 0}, "on_each_pair's_order": {"agree": 1, "disagree": 0}, "mean_difference": -0.075, "mean_absolute_difference_as_percent_of_the_mean_size": 6.8, "mean_absolute_difference_in_changes_between_members_as_percent_of_their_mean_size": 2.8}}}]}